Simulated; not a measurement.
{"material": "amorphous Sc₀.₇La₀.₃O₁.₅ on 4H-SiC", "family": "amorphous insulators on GaN and silicon carbide", "design": {"channel": "4H-SiC", "host": "Sc", "guest": "La", "share": 0.3, "nitrogen": 0}, "what": "one cell of amorphous Sc₀.₇La₀.₃O₁.₅", "formula": "La12Sc28O60", "method": "Quenched from the melt with the learned potential PET-MAD, which also gave the vibrations, and relaxed with its cell in r²SCAN (our DFT code). The gap with vibrations is from one snapshot, so its difference from the gap at rest is noisy. A gap is at Γ. It passes over one filled level for every 20 anions, and up to as many empty ones that are spread over fewer than ten atoms. Our DFT code is version 0.2.0, and VASP is version 6.6.1, in our patched build r10. PET-MAD gives forces in two ways, as the gradient of its energy and by a quicker direct prediction, which needn't agree with it. This cell was quenched with the gradient, and the glasses in the method's own check against measurements with the direct forces. The optical permittivity is from r²SCAN in VASP.", "check_against_measurements": {"summary": "Barriers for holes were compared with 18 photoemission values from three groups, mostly of simple oxides on GaN. A change of insulator within one group's values was 0.63 eV off, against 1.03 eV for predicting no change, but among the metal oxides alone it was hardly better than predicting no change. Barriers for electrons failed the same check (1.6 eV off, no better than no change), and oxynitrides, the interface's own dipole and the other properties are unchecked.", "properties": {"barrier for holes": {"bar": "missed, with an error in a change of 0.63 eV, where 0.5 was allowed and predicting no change gives 1.03", "least_change_taken_as_resolved": "0.65 eV"}}, "failed": {"barrier for electrons": "an error in a change of 1.63 eV, against a bar of 0.50 and 1.60 for predicting no change"}}, "known_limit": "Against 12 measured cases on GaN and SiC, ten of this method's conduction edges were within about 0.8 eV, as often high as low. MgO's was about 3 eV too low, and that of an oxide of Al and Ti 1.5 eV too high. So a change in the barrier for electrons between insulators was no better than predicting none.", "caveats": ["By our own rule, a cell is partly crystallised if its cations' strongest Bragg peak is over half a perfect crystal's. Glassy ones have 0.15 to 0.4 of it, and some lie between.", "The hybrid's gaps of these glasses can miss those of real films by about 2 eV either way. Silica's is 9.9 eV against a measured 8.9 (Afanas'ev and Stesmans, 2000), and MgO's barriers on GaN are 2.3 eV for holes and 0.1 for electrons, against a measured 1.2 and 2.8 (Supardan and colleagues, 2019)."], "quench_ps": 13.8, "partly_crystallised": false, "density_g_cm3": 4.501, "optical_permittivity_zz": 4.109, "gap_ev": {"r2scan": 4.052, "hse06": 5.168, "dielectric_dependent_pbe0": 5.859, "dielectric_dependent_pbe0_with_vibrations": 5.595}, "cations": {"La": {"anions_around": 7.0, "median_bond_angstrom": 2.489}, "Sc": {"anions_around": 5.536, "median_bond_angstrom": 2.09}}, "largest_force_left_ev_angstrom": 0.044, "structure_from_learned_potential": {"lattice_angstrom": [[11.264, 0.0, 0.0], [0.0, 11.264, 0.0], [0.0, 0.0, 11.264]], "sites_fractional": [["La", 0.3223, 0.9048, 0.7229], ["La", 0.9489, 0.7594, 0.2792], ["La", 0.9924, 0.069, 0.7198], ["Sc", 0.2044, 0.5227, 0.2995], ["Sc", 0.5476, 0.7173, 0.6213], ["O", 0.751, 0.0757, 0.3845], ["O", 0.4369, 0.5091, 0.926], ["Sc", 0.8317, 0.1421, 0.9767], ["O", 0.5928, 0.844, 0.9892], ["O", 0.0161, 0.976, 0.2679], ["O", 0.7284, 0.4871, 0.1883], ["O", 0.2541, 0.0683, 0.0649], ["O", 0.7519, 0.5586, 0.9153], ["La", 0.586, 0.3986, 0.0358], ["O", 0.255, 0.3067, 0.0222], ["O", 0.9875, 0.1923, 0.3937], ["O", 0.573, 0.5208, 0.4175], ["O", 0.9941, 0.1782, 0.1098], ["Sc", 0.0127, 0.8364, 0.9038], ["O", 0.0165, 0.413, 0.5791], ["Sc", 0.8983, 0.1113, 0.2568], ["O", 0.0516, 0.4376, 0.329], ["La", 0.9251, 0.4052, 0.1651], ["O", 0.1997, 0.9008, 0.5043], ["Sc", 0.2654, 0.74, 0.4495], ["O", 0.1483, 0.6984, 0.3097], ["Sc", 0.1293, 0.5242, 0.6704], ["Sc", 0.0388, 0.7995, 0.6097], ["O", 0.966, 0.5938, 0.7231], ["O", 0.4692, 0.7678, 0.7871], ["O", 0.9221, 0.7099, 0.4853], ["O", 0.4411, 0.0202, 0.8652], ["O", 0.1294, 0.8743, 0.7681], ["Sc", 0.7627, 0.6385, 0.0789], ["O", 0.9263, 0.6082, 0.1507], ["Sc", 0.6371, 0.4471, 0.5965], ["Sc", 0.3533, 0.1748, 0.9244], ["Sc", 0.1052, 0.0372, 0.4347], ["O", 0.4807, 0.1961, 0.0447], ["O", 0.781, 0.4012, 0.4855], ["Sc", 0.8899, 0.5476, 0.5503], ["O", 0.9138, 0.8385, 0.7382], ["O", 0.046, 0.4097, 0.9776], ["O", 0.4022, 0.2824, 0.7873], ["O", 0.7649, 0.0606, 0.1341], ["Sc", 0.6461, 0.1474, 0.2467], ["Sc", 0.8119, 0.691, 0.7867], ["Sc", 0.3879, 0.46, 0.7634], ["O", 0.2536, 0.0952, 0.348], ["O", 0.1663, 0.6672, 0.5799], ["Sc", 0.6717, 0.4042, 0.3295], ["O", 0.849, 0.7716, 0.9587], ["O", 0.6856, 0.7913, 0.7186], ["La", 0.7605, 0.9165, 0.5488], ["O", 0.4957, 0.0586, 0.2624], ["O", 0.4812, 0.5412, 0.6354], ["O", 0.9826, 0.0002, 0.9569], ["O", 0.2691, 0.3979, 0.6074], ["O", 0.2263, 0.5193, 0.816], ["Sc", 0.265, 0.221, 0.6686], ["Sc", 0.0943, 0.0029, 0.1041], ["Sc", 0.2425, 0.7451, 0.156], ["O", 0.6642, 0.3552, 0.7468], ["O", 0.5841, 0.9822, 0.6431], ["O", 0.3517, 0.7806, 0.0208], ["O", 0.9743, 0.9566, 0.5373], ["La", 0.345, 0.2246, 0.2175], ["Sc", 0.0904, 0.238, 0.9605], ["Sc", 0.4819, 0.6861, 0.955], ["Sc", 0.2169, 0.4742, 0.9852], ["O", 0.3656, 0.823, 0.2741], ["O", 0.8081, 0.1395, 0.6253], ["O", 0.7698, 0.3065, 0.9989], ["O", 0.4046, 0.7989, 0.5501], ["O", 0.3691, 0.0931, 0.6162], ["O", 0.1249, 0.1675, 0.5723], ["O", 0.6285, 0.7817, 0.4644], ["O", 0.7906, 0.2678, 0.2799], ["O", 0.7514, 0.7894, 0.1872], ["Sc", 0.5972, 0.9149, 0.8155], ["La", 0.8492, 0.4041, 0.821], ["La", 0.409, 0.9864, 0.4383], ["Sc", 0.7523, 0.8987, 0.0414], ["O", 0.7279, 0.0223, 0.893], ["O", 0.1871, 0.1626, 0.8215], ["O", 0.102, 0.8265, 0.0758], ["O", 0.5498, 0.3072, 0.2445], ["O", 0.5301, 0.3101, 0.5296], ["O", 0.2447, 0.5643, 0.1329], ["La", 0.5449, 0.6903, 0.301], ["La", 0.4405, 0.9588, 0.0812], ["O", 0.2759, 0.3629, 0.3656], ["La", 0.5699, 0.1781, 0.6917], ["Sc", 0.1082, 0.32, 0.4566], ["Sc", 0.8278, 0.2231, 0.4754], ["Sc", 0.4056, 0.4407, 0.4769], ["O", 0.3487, 0.5893, 0.3888], ["O", 0.5699, 0.6212, 0.0977], ["O", 0.9425, 0.219, 0.8542], ["O", 0.7467, 0.5775, 0.6489]]}, "structure_after_r2scan": {"lattice_angstrom": [[11.328, -0.235, 0.01], [-0.235, 11.409, 0.092], [0.01, 0.092, 11.097]], "sites_fractional": [["La", 0.3204, 0.9006, 0.735], ["La", 0.9544, 0.763, 0.2784], ["La", 0.9914, 0.0697, 0.7224], ["Sc", 0.2052, 0.525, 0.2974], ["Sc", 0.5394, 0.7213, 0.6227], ["O", 0.7542, 0.0809, 0.3865], ["O", 0.4288, 0.5087, 0.9276], ["Sc", 0.8341, 0.1419, 0.9763], ["O", 0.5931, 0.845, 0.9937], ["O", 0.0167, 0.981, 0.2672], ["O", 0.7305, 0.4827, 0.1791], ["O", 0.2592, 0.0648, 0.067], ["O", 0.7524, 0.551, 0.9165], ["La", 0.5931, 0.3984, 0.0239], ["O", 0.2608, 0.3058, 0.0267], ["O", 0.9923, 0.1935, 0.3934], ["O", 0.5701, 0.5154, 0.4094], ["O", 0.9967, 0.177, 0.105], ["Sc", 0.0074, 0.834, 0.9056], ["O", 0.0091, 0.4077, 0.5784], ["Sc", 0.9022, 0.1135, 0.2578], ["O", 0.0532, 0.4357, 0.3283], ["La", 0.9278, 0.4111, 0.1589], ["O", 0.1898, 0.8943, 0.4998], ["Sc", 0.2606, 0.738, 0.4524], ["O", 0.1489, 0.6952, 0.3085], ["Sc", 0.1234, 0.5204, 0.6725], ["Sc", 0.0392, 0.8033, 0.6058], ["O", 0.9611, 0.5828, 0.7259], ["O", 0.4694, 0.7674, 0.7905], ["O", 0.9234, 0.7075, 0.483], ["O", 0.4461, 0.0232, 0.8656], ["O", 0.1258, 0.8769, 0.771], ["Sc", 0.7631, 0.6385, 0.0793], ["O", 0.9259, 0.6124, 0.1517], ["Sc", 0.6316, 0.4485, 0.5968], ["Sc", 0.3515, 0.173, 0.9277], ["Sc", 0.1071, 0.0388, 0.435], ["O", 0.485, 0.199, 0.0406], ["O", 0.7745, 0.4007, 0.4879], ["Sc", 0.8896, 0.546, 0.5493], ["O", 0.9145, 0.8293, 0.7361], ["O", 0.0566, 0.4132, 0.9792], ["O", 0.4003, 0.2833, 0.7878], ["O", 0.7666, 0.0595, 0.1351], ["Sc", 0.6529, 0.1493, 0.2448], ["Sc", 0.8073, 0.6866, 0.7834], ["Sc", 0.3836, 0.4577, 0.76], ["O", 0.2603, 0.0944, 0.3524], ["O", 0.1575, 0.6652, 0.5822], ["Sc", 0.6743, 0.4041, 0.3258], ["O", 0.8421, 0.7689, 0.9565], ["O", 0.6833, 0.7907, 0.7186], ["La", 0.7581, 0.9217, 0.5465], ["O", 0.5023, 0.0583, 0.2647], ["O", 0.4805, 0.544, 0.6337], ["O", 0.9723, 0.9935, 0.959], ["O", 0.2613, 0.3957, 0.6048], ["O", 0.2278, 0.5182, 0.813], ["Sc", 0.2684, 0.2166, 0.6672], ["Sc", 0.0933, 0.0054, 0.1008], ["Sc", 0.2408, 0.7498, 0.1536], ["O", 0.6598, 0.3561, 0.7508], ["O", 0.5841, 0.9832, 0.6413], ["O", 0.3515, 0.7842, 0.0162], ["O", 0.9721, 0.9574, 0.5368], ["La", 0.3527, 0.2246, 0.2202], ["Sc", 0.0934, 0.2467, 0.9599], ["Sc", 0.4786, 0.6874, 0.9587], ["Sc", 0.2347, 0.4745, 0.9864], ["O", 0.3667, 0.8241, 0.2723], ["O", 0.8132, 0.1427, 0.6265], ["O", 0.773, 0.3017, 0.9987], ["O", 0.3959, 0.8017, 0.5579], ["O", 0.3651, 0.0853, 0.6219], ["O", 0.1255, 0.1664, 0.5729], ["O", 0.6184, 0.7859, 0.4633], ["O", 0.7967, 0.2721, 0.2809], ["O", 0.7559, 0.7877, 0.1889], ["Sc", 0.5998, 0.9138, 0.8151], ["La", 0.8501, 0.4011, 0.8164], ["La", 0.4102, 0.9832, 0.4409], ["Sc", 0.7569, 0.8978, 0.0415], ["O", 0.731, 0.0215, 0.8891], ["O", 0.1862, 0.1626, 0.8241], ["O", 0.0996, 0.8306, 0.0778], ["O", 0.5559, 0.3018, 0.2448], ["O", 0.5141, 0.3126, 0.5403], ["O", 0.2484, 0.5721, 0.1304], ["La", 0.542, 0.6911, 0.2987], ["La", 0.4455, 0.9615, 0.0825], ["O", 0.2769, 0.366, 0.3593], ["La", 0.565, 0.1766, 0.6961], ["Sc", 0.1113, 0.3223, 0.4601], ["Sc", 0.8346, 0.2296, 0.4755], ["Sc", 0.4024, 0.442, 0.4747], ["O", 0.3463, 0.5927, 0.3946], ["O", 0.5714, 0.62, 0.0972], ["O", 0.9472, 0.2219, 0.8529], ["O", 0.7457, 0.5772, 0.6453]]}, "run_times": ["r²SCAN and HSE06 on the channel's crystal in our DFT code (8 atoms): 8 s on 16 vCPUs (Intel Xeon).", "melt and quench of the insulator on the channel with PET-MAD, 10 runs (280 atoms): 699 to 2,310 s each on 16 vCPUs (AMD EPYC, Intel Xeon).", "r²SCAN relaxation of the stack in our DFT code, 10 runs (376 atoms): 178 to 380 s each on 16 vCPUs (AMD EPYC, Intel Xeon).", "melt, quench and vibrations of the glass with PET-MAD, on its energy's gradient, 6 runs (100 atoms): 1,749 to 1,962 s each on 4 vCPUs (Intel Xeon).", "r²SCAN relaxation of the glass in our DFT code, 6 runs (100 atoms): 109 to 480 s each on 16 vCPUs (AMD EPYC).", "levels of the glass in our DFT code, once with HSE06 and twice with dielectric-dependent PBE0, 6 runs (100 atoms): 213 to 398 s each on 16 vCPUs (AMD EPYC, Intel Xeon)."]}